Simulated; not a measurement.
{"formula": "Ca2RhNbO6", "space_group": "P2_1/c", "property": "surface energy and band edges", "of": {"face": "(1 0 -1)", "termination": "2 O, with O at 0.59 Å beneath it as cut"}, "method": {"name": "r²SCAN on a slab, with HSE06 for the band edges that are marked so", "program": "dft", "known_error": "In our tests on ten faces, ionisation energies were on average 0.4 eV off in HSE06 and 0.8 in r²SCAN, and up to 1.1 and 1.7 too low (MgO), and seven faces' affinities 0.3 and 0.4 eV off on average, and up to 0.9 and 1.2; the surface energy is untested."}, "notes": ["The band edges are the crystal's own, and leave out the face's states in the gap.", "The cut breaks 13.9 Ca–O (2.33 to 2.60 Å), 4.6 Nb–O (1.98 Å) and 4.6 Rh–O (2.04 Å) bonds per nm², for the two new faces together.", "The slab is bare and stoichiometric. A learned potential (PET-OMat) chose its cut and starting positions, from which r²SCAN relaxed it, with its middle held. A reconstruction may have been missed.", "The remaining notes are on the crystal's structure and ground state.", "In our tests on compounds of Rh, Ir, Pd, Pt or Au with oxygen or a halogen, the gap in r²SCAN was typically 30 to 50% narrower than HSE06's, which may itself be too wide."], "structure": {"cell": {"a": 5.419, "b": 5.578, "c": 9.404, "beta": 124.6}, "sites": [["Ca", "4e", 0.2341, 0.0534, 0.7476], ["Rh", "2a", 0, 0, 0], ["Nb", "2d", 0.5, 0, 0.5], ["O", "4e", 0.1598, 0.2, 0.455], ["O", "4e", 0.2523, 0.7093, 0.4504], ["O", "4e", 0.3456, 0.0276, 0.253]], "relaxed_in": "r²SCAN", "starting_structure": "a calculated one from the Alexandria database", "slab": {"atoms": 60, "thickness_A": 16.3, "surface_cell": {"a": 5.58, "b": 7.74, "gamma": 90.0}}}, "values": {"surface_energy_J_per_m2": 1.6, "ionisation_energy_eV": 4.97, "electron_affinity_eV": 3.61, "ionisation_energy_hse06_eV": 5.83, "electron_affinity_hse06_eV": 3.15, "gap_at_face_eV": 0.73, "filled_surface_states_above_valence_top_eV": 0.21, "empty_surface_states_below_conduction_bottom_eV": 0.42, "tensile_surface_stress_averaged_over_directions_N_per_m": 2.1, "outer_atoms_move_out_from_slab_middle_A": {"O": {"least": -0.25, "greatest": -0.14}}}, "ground_state": {"method": "r²SCAN", "program": "dft", "energy_above_hull_meV_per_atom": 0, "magnetic_order": "none"}, "run_times": {"this_property": ["The learned potential PET-OMat, first guess at the structure, which DFT may not use (20 atoms): 10 s on 4 vCPUs (AMD EPYC).", "The learned potential PET-OMat, screening and relaxations of candidate slabs, 4 runs (at most 128 atoms): from 73 s (1 face) to 13 min (14 faces) on 16 vCPUs, summing to 18 min.", "r²SCAN single point, 13 runs: from 9 s (20 atoms, 180 k-points) to 68 s (60 atoms, 24 k-points, cell with vacuum) on 16 vCPUs (AMD EPYC), summing to 6.9 min.", "r²SCAN single point, 4 runs: from 16 s (20 atoms, 4×4×4 k-mesh) to 41 s (40 atoms, 9 k-points, cell with vacuum) on 4 vCPUs (AMD EPYC), summing to 2.2 min.", "r²SCAN relaxation in a fixed cell, 8 runs (cell with vacuum): from 25 s (40 atoms, 9 k-points, 6 steps) to 61 s (60 atoms, 20 k-points, 6 steps) on 16 vCPUs, summing to 5.5 min.", "r²SCAN single point with band energies, 4 runs (60 atoms, cell with vacuum): from 82 s (24 k-points, bands at 22 k-points) to 2.0 min (36 k-points, bands at 38 k-points) on 16 vCPUs (AMD EPYC), summing to 6.3 min.", "r²SCAN single point with band energies, 2 runs (20 atoms, bands at 1 k-point): 10 s (36 k-points) and 15 s (64 k-points) on 4 vCPUs (AMD EPYC).", "HSE06 single point with band energies (20 atoms, 64 k-points, bands at 6 k-points): 39 s on 16 vCPUs (AMD EPYC).", "HSE06 single point, 4 runs (40 atoms, 9 k-points, cell with vacuum): 45 to 86 s each on 16 vCPUs (AMD EPYC), summing to 4.6 min.", "Together these used 11 vCPU-hours.", "These runs were for 4 cuts of its faces together."]}}